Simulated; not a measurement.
{"formula": "ThTi2O6", "space_group": "C2/c", "property": "phonon spectrum", "method": {"name": "harmonic phonons by finite displacements in r²SCAN", "program": "The DFT code for the forces and phonopy 4.13 for the interpolation, with our own scripts for the force constants and sums", "known_error": "In our tests of r²SCAN on insulators without moments, the highest optical frequency at Γ, without any longitudinal shift, was typically 1.3% from the measured one (91 crystals) and the entropy at 298 K 1.2% (62), with nine in ten within about 6 and 4%, but one soft polar mode was 30% too low."}, "notes": ["The force constants are from frozen waves at 6 distinct wavevectors, on a superlattice that is at least 10 Å across.", "The LO–TO splitting is from Born charges and ε∞ found by perturbation theory with r²SCAN.", "The optical frequencies at Γ are without the shift of the longitudinal modes.", "The sums over the modes are given whether or not the crystal survives to each temperature, and leave out anharmonicity and thermal expansion.", "An instability between the calculated wavevectors could be missed, as could a weak one to a uniform strain.", "The Debye temperature is that of a Debye spectrum with the same mean frequency, and can lie far from the usual one, which rests on the sound waves.", "The dispersion's lines are in the reciprocal axes of the conventional cell, and run from Γ up to the wave that doubles the primitive cell. A point with * is interpolated, which is least sure for the lowest branches, and can make a real mode imaginary. At ζ = 0 the longitudinal modes have their shift for that direction.", "Wavevectors q are in the reciprocal axes of the conventional cell.", "The vibrations are calculated without spin–orbit coupling, which can shift them with such heavy atoms.", "The remaining notes are on the crystal's structure and ground state.", "In a wide-gap oxide of Ti, V, Nb, Ta, Mo or W, the gap in r²SCAN is typically 0 to 15% below the measured edge of absorption, by our tests."], "values": {"has_imaginary_modes": false, "highest_frequency_cm-1": 814, "optical_frequencies_at_gamma_cm-1": [76, 91, 119, 121, 124, 129, 151, 165, 182, 187, 189, 233, 234, 241, 245, 255, 271, 276, 282, 292, 310, 316, 332, 341, 359, 367, 385, 407, 412, 415, 418, 452, 454, 454, 455, 460, 460, 496, 501, 515, 524, 536, 545, 561, 587, 599, 658, 687, 713, 725, 733], "highest_longitudinal_frequency_at_gamma_cm-1": 814, "frequencies_at_zone_boundary_cm-1": {"q = (1/2, 1/2, 0)": [57, 73, 76, 87, 99, 101, 133, 136, 139, 159, 173, 176, 191, 192, 202, 211, 248, 252, 258, 262, 268, 291, 306, 313, 332, 334, 359, 373, 384, 385, 417, 418, 425, 427, 432, 453, 461, 465, 468, 474, 484, 507, 534, 541, 553, 563, 580, 591, 652, 675, 689, 714, 742, 788], "q = (1, 0, 1/2)": [74, 74, 87, 87, 102, 102, 125, 125, 157, 157, 190, 190, 233, 233, 233, 233, 258, 258, 260, 260, 277, 277, 287, 287, 324, 324, 343, 343, 370, 370, 401, 401, 422, 422, 459, 459, 469, 469, 474, 474, 501, 501, 526, 526, 554, 554, 580, 580, 681, 681, 705, 705, 766, 766], "q = (1/2, 1/2, 1/2)": [78, 79, 85, 94, 96, 101, 108, 120, 171, 173, 185, 193, 229, 231, 234, 237, 246, 247, 250, 254, 257, 275, 303, 304, 317, 320, 358, 364, 383, 387, 394, 405, 426, 437, 438, 444, 463, 474, 478, 503, 508, 516, 519, 532, 533, 557, 567, 594, 656, 681, 709, 718, 720, 773], "q = (1, 0, 0)": [78, 80, 87, 88, 97, 110, 119, 142, 147, 158, 161, 168, 187, 190, 205, 230, 254, 255, 263, 267, 268, 279, 303, 308, 322, 332, 340, 381, 384, 403, 404, 412, 423, 427, 437, 450, 452, 459, 463, 466, 481, 481, 547, 550, 561, 561, 566, 574, 685, 688, 692, 720, 724, 795], "q = (0, 0, 1/2)": [82, 82, 88, 88, 100, 100, 121, 121, 163, 163, 193, 193, 211, 211, 246, 246, 249, 249, 259, 259, 269, 269, 308, 308, 346, 346, 351, 351, 376, 376, 393, 393, 435, 435, 454, 454, 460, 460, 485, 485, 516, 516, 523, 523, 560, 560, 581, 581, 657, 657, 707, 707, 740, 740]}, "dispersion_cm-1": {"(ζ, 0, 0)": {"ζ = 0": [0, 0, 0, 76, 91, 119, 121, 124, 151, 157, 182, 187, 189, 194, 233, 234, 242, 248, 255, 271, 276, 282, 292, 316, 332, 335, 341, 359, 367, 385, 407, 412, 415, 421, 452, 454, 454, 455, 460, 460, 501, 515, 524, 530, 545, 561, 587, 599, 658, 684, 687, 713, 733, 776], "ζ = 1/2*": [45, 51, 79, 91, 97, 102, 116, 131, 152, 155, 170, 176, 194, 195, 216, 235, 252, 254, 259, 265, 271, 279, 299, 312, 318, 343, 344, 374, 378, 385, 405, 407, 414, 423, 440, 448, 452, 459, 467, 468, 493, 495, 531, 547, 552, 560, 580, 582, 674, 689, 692, 716, 724, 789], "ζ = 1": [78, 80, 87, 88, 97, 110, 119, 142, 147, 158, 161, 168, 187, 190, 205, 230, 254, 255, 263, 267, 268, 279, 303, 308, 322, 332, 340, 381, 384, 403, 404, 412, 423, 427, 437, 450, 452, 459, 463, 466, 481, 481, 547, 550, 561, 561, 566, 574, 685, 688, 692, 720, 724, 795]}, "(0, ζ, 0)": {"ζ = 0": [0, 0, 0, 76, 91, 119, 124, 129, 142, 151, 165, 186, 187, 189, 234, 241, 245, 250, 255, 271, 276, 284, 292, 310, 332, 341, 359, 367, 385, 403, 407, 415, 418, 442, 452, 454, 455, 460, 460, 496, 497, 515, 524, 536, 544, 561, 587, 599, 622, 670, 687, 725, 733, 799], "ζ = 1/2*": [56, 65, 78, 93, 95, 111, 126, 134, 140, 161, 172, 178, 193, 195, 197, 208, 246, 254, 257, 263, 268, 288, 303, 317, 323, 332, 370, 376, 377, 401, 418, 418, 423, 432, 445, 447, 454, 463, 464, 480, 483, 498, 534, 544, 558, 565, 581, 585, 653, 679, 682, 722, 731, 794], "ζ = 1": [78, 80, 87, 88, 97, 110, 119, 142, 147, 158, 161, 168, 187, 190, 205, 230, 254, 255, 263, 267, 268, 279, 303, 308, 322, 332, 340, 381, 384, 403, 404, 412, 423, 427, 437, 450, 452, 459, 463, 466, 481, 481, 547, 550, 561, 561, 566, 574, 685, 688, 692, 720, 724, 795]}, "(0, 0, ζ)": {"ζ = 0": [0, 0, 0, 76, 91, 119, 121, 124, 136, 151, 176, 182, 187, 189, 233, 234, 241, 245, 255, 271, 282, 292, 303, 316, 332, 335, 341, 367, 385, 407, 412, 415, 415, 451, 452, 454, 454, 455, 460, 475, 501, 515, 524, 530, 545, 561, 587, 599, 658, 687, 700, 713, 733, 766], "ζ = 1/4*": [58, 62, 80, 93, 94, 98, 127, 128, 148, 168, 173, 175, 187, 204, 230, 232, 248, 253, 256, 268, 279, 292, 301, 314, 328, 338, 354, 365, 369, 388, 400, 408, 437, 442, 446, 448, 459, 462, 476, 487, 493, 510, 519, 548, 548, 556, 583, 597, 648, 684, 696, 722, 727, 760], "ζ = 1/2": [82, 82, 88, 88, 100, 100, 121, 121, 163, 163, 193, 193, 211, 211, 246, 246, 249, 249, 259, 259, 269, 269, 308, 308, 346, 346, 351, 351, 376, 376, 393, 393, 435, 435, 454, 454, 460, 460, 485, 485, 516, 516, 523, 523, 560, 560, 581, 581, 657, 657, 707, 707, 740, 740]}}, "density_of_states": {"bin_width_cm-1": 50, "percent_of_modes": [0, 9, 7, 8, 8, 10, 7, 8, 9, 10, 6, 7, 0, 5, 4, 2, 0]}, "mean_frequency_cm-1": 364, "mean_frequency_by_element_cm-1": {"Th": 109, "Ti": 313, "O": 424}, "debye_temperature_of_the_mean_frequency_K": 699, "widest_gap_cm-1": 21, "branch_groups": [{"branches": 48, "range_cm-1": [0, 601], "kinetic_energy_percent": {"O": 64, "Ti": 24, "Th": 12}}, {"branches": 6, "range_cm-1": [622, 814], "kinetic_energy_percent": {"O": 90}}], "zero_point_energy_meV_per_atom": 67.7, "vibrational_free_energy_meV_per_atom": {"50 K": 68, "100 K": 66, "200 K": 58, "298 K": 42, "600 K": -42, "1000 K": -209}, "vibrational_entropy_J_per_K_mol_atoms": {"50 K": 1.2, "100 K": 4.5, "200 K": 12.0, "298 K": 18.8, "600 K": 33.7, "1000 K": 45.8}, "isochoric_heat_capacity_J_per_K_mol_atoms": {"50 K": 2.7, "100 K": 7.2, "200 K": 14.8, "298 K": 18.9, "600 K": 23.1, "1000 K": 24.2}, "isochoric_specific_heat_at_298_K_J_per_g_K": 0.402, "mean_on_site_force_constant_N_per_m": {"Th": 232, "Ti": 353, "O": 197}, "rms_displacement_along_one_axis_at_298_K_Å": {"Th": 0.066, "Ti": 0.069, "O": 0.08}, "rms_displacement_along_one_axis_at_0_K_Å": {"Th": 0.028, "Ti": 0.04, "O": 0.056}, "rms_displacement_by_axis_at_298_K_Å": {"Th": {"a": 0.062, "b": 0.07, "c": 0.065}, "Ti": {"a": 0.072, "b": 0.067, "c": 0.064}, "O": {"a": 0.081, "b": 0.078, "c": 0.078}}}, "measured": ["Measured on ThTi2O6 (brannerite (monoclinic), C2/m): highest zone-centre phonon 765 cm⁻¹ (ceramic, Raman spectroscopy)."], "structure": {"cell": {"a": 10.824, "b": 8.594, "c": 5.199, "beta": 115.1}, "sites": [["Th", "4e", 0, 0.1904, 0.25], ["Ti", "8f", 0.2308, 0.4182, 0.9409], ["O", "8f", 0.1369, 0.0413, 0.6524], ["O", "8f", 0.1406, 0.2577, 0.0317], ["O", "8f", 0.1395, 0.411, 0.5326]], "relaxed_in": "r²SCAN", "starting_structure": "a measured one from the Crystallography Open Database"}, "ground_state": {"method": "r²SCAN", "program": "dft", "energy_above_hull_meV_per_atom": 2, "magnetic_order": "none"}, "notes_on_the_results": {"notes": ["The zone's boundary is listed only where a wave doubles the cell. The softest mode there has 78% of its kinetic energy on Th and 14% on Ti. Th moves furthest."]}, "run_times": {"this_property": ["r²SCAN single point, 29 runs (18 atoms, 64 k-points): 29 to 36 s each on 4 vCPUs (AMD EPYC), summing to 16 min.", "r²SCAN single point, 96 runs (36 atoms, 32 k-points): 17 to 37 s each on 16 vCPUs, summing to 36 min.", "r²SCAN DFPT permittivity and Born charges with their ground state (18 atoms, 45 k-points, further k-points of its own for the field's response): 14 s on 16 vCPUs (AMD EPYC).", "phonopy, phonon spectrum and thermal properties from given force constants (18 atoms): 5 s on 4 vCPUs (AMD EPYC).", "phonopy, phonon density of states from given force constants (18 atoms): 3 s on 4 vCPUs (AMD EPYC).", "phonopy, phonon dispersion from given force constants (18 atoms): 2 s on 4 vCPUs (AMD EPYC).", "Together these used 11 vCPU-hours."]}}